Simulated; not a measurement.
{"material": "amorphous SiO₂/largely crystalline HfO₂ with an oxide layer of 50% Al and 50% Ge", "family": "dipole layers between amorphous silica and largely crystalline hafnia", "design": {"dopant": "Ge", "codopant": "Al", "share": 50}, "added_cations_1e14_per_cm2": {"Al": 3.63, "Ge": 3.63}, "method": "Learned potentials made this structure. NEP89 quenched the two films, and PET-MAD relaxed them, and then, with every mass set to 25 u, melted the middle of the stack at 5000 K, held it at 3200 K for 4.5 ps, cooled it to 1400 K in 9 ps and then to 100 K, and relaxed it. r²SCAN at 500 eV (PAW, Γ point, dipole correction) then relaxed it for up to 12 steps, towards 0.12 eV/Å. Atoms tagged 0 stayed where the potentials put them, and those tagged 2 moved as one body. The undoped stacks' and crystalline oxides' values were calculated beforehand in the DFT code, with the same PAW files. A threshold shift is the vacuum step of a blank, which is the same stack with a layer of HfO₂, less this stack's.", "check_against_measurements": "This method missed its check: for six elements, differences between mean shifts were 0.32 V off, where 0.25 was allowed and predicting no change gives 0.44. That supports a large change's direction, and not its size. The other quantities are unchecked. Measured with Al alone, in other stacks: +40 mV for each 10¹⁴/cm² (Suarez-Segovia et al., IEEE Electron Device Letters), and +0.12 V for 0.56 nm of its oxide (Zheng et al., IEEE Transactions on Electron Devices, 2022). No measured shift was compared for Ge.", "limits": "There is no silicon channel, gate metal or fixed charge, and the layer was put at the interface by hand. The potentials have no explicit long-range electrostatics. PET-MAD's energies favour large dipoles more than r²SCAN's do, so it probably exaggerates differences between layers. The slab's free faces can set its gap. The melt's height is fixed by an assumed volume for each oxide, which the added thickness mostly repeats.", "note": "This is one small glass. Its step scatters from glass to glass by 0.6 to 1.2 V, depending on the layer, so only the mean of many is a prediction. A state's shares are as the DFT code divides it among the atoms, and another division would give other shares.", "zero_of_the_shifts": "The blank only adds HfO₂ to HfO₂, which should shift nothing, yet its vacuum step lies 0.26 ± 0.05 V from that of the stack with no layer, for an unknown cause. So the zero of these shifts is unsure by about that much, and those from the blank were mostly more negative than the measured ones.", "threshold_shift_of_all_cells_V": {"mean": 0.237, "standard_error": 0.084, "cells": 124, "mean_from_the_stack_with_no_layer": 0.502}, "r2SCAN": {"vacuum_step_hafnia_less_silica_eV": -2.262, "slab_gap_eV": 3.984, "highest_filled_state_shares": {"O": 0.95, "Si": 0.03, "Hf": 0.0, "Ge": 0.0, "Al": 0.02}, "lowest_empty_state_shares": {"O": 0.51, "Si": 0.01, "Hf": 0.27, "Ge": 0.19, "Al": 0.02}, "threshold_shift_V": 0.421, "largest_force_left_eV_per_angstrom": 0.112, "dopants": {"Al": {"effective_coordination_number": 4.21, "oxygen_bond_angstrom": 1.802, "share_of_its_oxygens_on_Si": 0.2, "share_of_its_oxygens_on_Hf": 0.53}, "Ge": {"effective_coordination_number": 4.35, "oxygen_bond_angstrom": 1.797, "share_of_its_oxygens_on_Si": 0.2, "share_of_its_oxygens_on_Hf": 0.53}}, "Si_O_Si_bridges": 45, "oxygens_on_one_Si": 6, "O_O_bonds": 0}, "structure_from_the_learned_potentials": {"cell_angstrom": [10.5, 10.5, 29.0], "elements": "O Si O Si O O Si Si O Si O Si O O O O Si O O O O Si Si O O O Si O O O O O Si O O O O Si O O O O Si O O Si Si Si O O O Si O O Si O O O O O O Si Si O O O O O Si Si Si Si O Hf O O Hf O O O Hf Hf O O O Hf O Hf O Hf O O Hf O O O O Hf O O O O O Hf Hf O O Hf Hf O O Hf Hf O Hf O O Hf O O O O O O O O Hf O Hf O Hf O O O O O O Hf O O O Hf Hf Hf O Ge O Al O O O Ge Ge Al O O O O O Ge O O O Al Al O", "tags": "0011100001111100010101111001100101010111011010111111001101100000000000111122222221121211112122221211111121212222222221211112222111221212111121111111111111111111111111", "positions_angstrom": [[10.264, 2.8, 5.512], [2.263, 7.018, 7.056], [9.294, 2.726, 17.196], [8.777, 1.114, 10.777], [3.34, 6.513, 15.257], [3.798, 2.827, 8.301], [10.419, 5.594, 7.552], [8.931, 3.667, 6.021], [3.517, 6.931, 6.053], [6.264, 5.954, 11.635], [5.292, 1.847, 10.026], [3.899, 2.675, 9.938], [9.09, 6.344, 13.245], [5.163, 10.084, 11.142], [2.628, 7.058, 8.637], [5.298, 7.05, 7.877], [6.586, 6.3, 8.47], [10.199, 0.294, 10.8], [7.691, 7.498, 8.534], [9.103, 7.386, 10.892], [1.378, 5.684, 6.873], [9.709, 2.153, 13.234], [3.929, 9.362, 11.944], [9.059, 2.468, 9.94], [0.676, 1.878, 12.602], [4.754, 1.205, 6.36], [3.985, 2.627, 6.697], [7.475, 0.368, 10.227], [9.41, 3.723, 13.456], [5.816, 10.239, 8.331], [1.142, 0.468, 6.142], [3.543, 8.267, 10.819], [9.658, 3.0, 8.582], [0.998, 8.385, 10.491], [2.437, 2.69, 6.149], [2.554, 4.899, 13.095], [10.167, 6.987, 8.328], [8.473, 7.596, 12.396], [3.93, 4.094, 10.693], [2.613, 10.339, 12.173], [7.506, 3.908, 5.235], [9.448, 1.3, 14.574], [5.892, 0.338, 9.901], [3.308, 9.922, 7.452], [8.535, 1.585, 12.285], [5.055, 7.336, 6.29], [0.195, 9.624, 9.827], [9.06, 7.683, 9.298], [6.417, 5.748, 10.008], [8.035, 8.05, 16.197], [9.287, 9.242, 9.149], [3.329, 5.208, 11.732], [1.452, 8.335, 6.548], [1.031, 9.946, 8.549], [2.315, 7.473, 10.175], [2.938, 1.959, 13.662], [5.306, 8.948, 6.066], [2.213, 6.059, 10.915], [7.111, 4.82, 12.504], [5.923, 6.235, 5.424], [10.247, 4.506, 8.734], [1.723, 9.815, 7.127], [6.281, 4.722, 5.996], [6.855, 5.044, 7.485], [4.933, 3.802, 6.068], [8.547, 2.899, 7.404], [9.44, 5.187, 6.331], [0.447, 2.175, 7.997], [0.943, 2.064, 6.428], [4.836, 10.209, 7.025], [2.216, 1.416, 12.283], [8.358, 4.939, 13.564], [6.066, 3.178, 18.053], [0.694, 9.2, 18.403], [0.698, 6.35, 23.702], [0.692, 8.792, 23.764], [9.447, 2.404, 23.341], [2.443, 6.399, 21.743], [4.193, 6.349, 23.7], [2.444, 1.151, 21.759], [2.443, 7.645, 23.332], [2.389, 6.174, 19.693], [3.757, 2.412, 16.22], [9.444, 9.124, 21.95], [9.713, 5.131, 18.059], [5.946, 2.404, 23.341], [4.689, 5.627, 17.532], [5.983, 1.494, 19.589], [4.175, 2.436, 19.516], [4.351, 9.435, 18.273], [5.941, 6.403, 21.743], [7.132, 5.842, 17.557], [0.697, 4.986, 22.225], [2.444, 3.869, 21.944], [7.695, 8.792, 23.765], [0.695, 3.548, 23.76], [7.885, 2.605, 19.683], [9.444, 7.647, 23.334], [9.828, 0.301, 17.995], [4.349, 10.457, 20.103], [7.741, 10.493, 19.914], [2.457, 10.399, 18.255], [9.219, 8.249, 18.691], [9.63, 6.442, 19.611], [4.194, 10.238, 22.241], [3.691, 7.576, 18.903], [9.447, 6.399, 21.746], [4.056, 3.649, 17.776], [7.696, 10.24, 22.244], [5.946, 3.874, 21.946], [7.696, 1.106, 23.718], [2.445, 2.401, 23.342], [0.694, 10.238, 22.242], [9.448, 3.87, 21.942], [7.698, 4.986, 22.223], [0.698, 1.104, 23.718], [4.193, 8.79, 23.762], [9.525, 1.384, 19.746], [4.196, 1.104, 23.717], [0.954, 1.941, 16.134], [4.388, 8.411, 16.492], [0.584, 2.452, 19.92], [0.657, 10.381, 20.125], [5.946, 9.128, 21.954], [7.698, 3.548, 23.756], [5.945, 1.155, 21.759], [5.944, 7.646, 23.332], [2.522, 10.238, 15.259], [0.722, 3.995, 17.142], [5.932, 0.234, 18.0], [4.194, 4.985, 22.225], [2.444, 9.124, 21.951], [7.677, 5.409, 19.902], [9.446, 1.15, 21.76], [0.668, 5.2, 20.175], [7.693, 6.351, 23.696], [4.205, 5.211, 20.068], [2.332, 1.468, 19.629], [2.181, 2.998, 18.205], [0.931, 7.627, 19.602], [4.194, 3.547, 23.758], [7.928, 3.986, 18.169], [5.757, 6.324, 19.15], [7.707, 9.482, 18.043], [2.693, 1.961, 10.81], [9.702, 1.134, 16.301], [8.679, 8.881, 13.364], [3.328, 6.854, 17.01], [4.72, 5.987, 12.091], [4.31, 8.743, 13.377], [8.135, 0.043, 16.249], [1.452, 8.828, 15.334], [2.543, 1.517, 15.315], [8.742, 9.269, 15.061], [10.396, 9.587, 15.775], [1.017, 4.828, 15.472], [1.226, 7.576, 14.182], [2.226, 5.477, 17.783], [1.749, 8.081, 16.959], [7.244, 6.48, 15.901], [6.036, 6.878, 14.783], [6.891, 7.387, 12.078], [6.216, 8.234, 18.725], [4.557, 7.759, 14.777], [1.923, 5.888, 14.386], [7.989, 5.036, 15.184]]}, "structure_after_r2SCAN": {"cell_angstrom": [10.5, 10.5, 29.0], "elements": "O Si O Si O O Si Si O Si O Si O O O O Si O O O O Si Si O O O Si O O O O O Si O O O O Si O O O O Si O O Si Si Si O O O Si O O Si O O O O O O Si Si O O O O O Si Si Si Si O Hf O O Hf O O O Hf Hf O O O Hf O Hf O Hf O O Hf O O O O Hf O O O O O Hf Hf O O Hf Hf O O Hf Hf O Hf O O Hf O O O O O O O O Hf O Hf O Hf O O O O O O Hf O O O Hf Hf Hf O Ge O Al O O O Ge Ge Al O O O O O Ge O O O Al Al O", "tags": "0011100001111100010101111001100101010111011010111111001101100000000000111122222221121211112122221211111121212222222221211112222111221212111121111111111111111111111111", "positions_angstrom": [[10.264, 2.8, 5.512], [2.263, 7.018, 7.056], [9.974, 2.278, 17.298], [8.92, 1.115, 10.793], [3.815, 6.239, 14.987], [3.798, 2.827, 8.301], [10.419, 5.594, 7.552], [8.931, 3.667, 6.021], [3.517, 6.931, 6.053], [6.418, 5.861, 11.584], [5.454, 1.868, 9.959], [4.036, 2.639, 9.887], [9.226, 6.314, 13.237], [5.358, 10.085, 11.104], [2.628, 7.058, 8.637], [5.298, 7.05, 7.877], [6.586, 6.3, 8.47], [10.368, 0.355, 10.742], [7.691, 7.498, 8.534], [9.225, 7.078, 10.812], [1.378, 5.684, 6.873], [10.029, 2.16, 13.156], [4.176, 9.264, 11.851], [9.119, 2.502, 9.984], [0.986, 1.663, 12.671], [4.754, 1.205, 6.36], [3.985, 2.627, 6.697], [7.612, 0.404, 10.205], [9.819, 3.753, 12.934], [5.816, 10.239, 8.331], [1.142, 0.468, 6.142], [3.756, 8.236, 10.681], [9.658, 3.0, 8.582], [1.143, 8.39, 10.55], [2.437, 2.69, 6.149], [2.746, 4.629, 12.968], [10.167, 6.987, 8.328], [8.623, 7.479, 12.268], [4.077, 4.075, 10.585], [2.846, 10.196, 12.15], [7.506, 3.908, 5.235], [9.751, 1.822, 14.7], [6.037, 0.357, 9.856], [3.308, 9.922, 7.452], [8.799, 1.461, 12.356], [5.055, 7.336, 6.29], [0.288, 9.587, 9.872], [9.071, 7.614, 9.299], [6.439, 5.694, 9.969], [8.694, 7.746, 15.918], [9.326, 9.165, 9.367], [3.507, 5.124, 11.671], [1.452, 8.335, 6.548], [1.031, 9.946, 8.549], [2.443, 7.468, 10.182], [3.384, 1.842, 13.49], [5.306, 8.948, 6.066], [2.404, 6.077, 10.967], [7.359, 4.726, 12.327], [5.923, 6.235, 5.424], [10.247, 4.506, 8.734], [1.723, 9.815, 7.127], [6.281, 4.722, 5.996], [6.855, 5.044, 7.485], [4.933, 3.802, 6.068], [8.547, 2.899, 7.404], [9.44, 5.187, 6.331], [0.447, 2.175, 7.997], [0.943, 2.064, 6.428], [4.836, 10.209, 7.025], [2.503, 1.286, 12.224], [8.663, 4.796, 13.313], [6.717, 2.866, 17.766], [1.354, 8.867, 18.222], [1.377, 6.013, 23.378], [1.372, 8.455, 23.44], [10.126, 2.067, 23.017], [3.122, 6.062, 21.42], [4.872, 6.012, 23.377], [3.123, 0.815, 21.436], [3.122, 7.308, 23.009], [3.042, 5.84, 19.379], [4.387, 2.153, 15.989], [10.123, 8.787, 21.627], [10.31, 4.81, 17.787], [6.625, 2.067, 23.017], [5.343, 5.363, 17.219], [6.642, 1.164, 19.292], [4.852, 2.107, 19.243], [4.99, 9.142, 17.96], [6.62, 6.066, 21.419], [7.792, 5.576, 17.326], [1.376, 4.65, 21.902], [3.123, 3.533, 21.62], [8.374, 8.455, 23.442], [1.374, 3.212, 23.436], [8.482, 2.297, 19.501], [10.123, 7.311, 23.01], [10.477, -0.146, 17.659], [5.032, 10.117, 19.808], [8.427, 10.175, 19.591], [3.115, 10.102, 17.997], [9.853, 7.911, 18.443], [10.278, 6.12, 19.314], [4.874, 9.902, 21.918], [4.275, 7.285, 18.583], [10.126, 6.063, 21.423], [4.722, 3.38, 17.536], [8.375, 9.903, 21.92], [6.625, 3.538, 21.622], [8.375, 0.77, 23.395], [3.124, 2.065, 23.018], [1.374, 9.902, 21.918], [10.127, 3.533, 21.618], [8.377, 4.649, 21.899], [1.377, 0.768, 23.394], [4.872, 8.453, 23.438], [10.164, 1.098, 19.363], [4.875, 0.767, 23.393], [1.554, 1.67, 15.962], [4.908, 8.115, 16.209], [1.237, 2.123, 19.646], [1.324, 10.104, 19.844], [6.625, 8.791, 21.63], [8.377, 3.212, 23.432], [6.624, 0.819, 21.436], [6.623, 7.309, 23.009], [3.13, 10.031, 15.087], [1.325, 3.682, 16.96], [6.586, -0.083, 17.695], [4.873, 4.649, 21.901], [3.123, 8.788, 21.627], [8.329, 5.074, 19.64], [10.124, 0.814, 21.437], [1.338, 4.849, 19.844], [8.372, 6.015, 23.373], [4.867, 4.865, 19.725], [2.993, 1.17, 19.342], [2.864, 2.759, 17.997], [1.571, 7.278, 19.371], [4.873, 3.21, 23.434], [8.547, 3.66, 17.969], [6.42, 6.036, 18.848], [8.366, 9.163, 17.738], [2.888, 1.856, 10.753], [10.312, 0.84, 16.028], [8.93, 8.835, 13.075], [3.956, 6.556, 16.726], [4.902, 5.865, 12.138], [4.635, 8.566, 13.219], [8.714, -0.225, 15.962], [1.964, 8.709, 15.015], [3.128, 1.296, 15.126], [9.227, 9.022, 14.76], [10.914, 9.642, 15.08], [1.405, 4.614, 15.328], [1.669, 7.386, 13.957], [2.862, 5.202, 17.465], [2.175, 7.906, 16.623], [7.812, 6.199, 15.656], [6.568, 6.689, 14.612], [7.03, 7.312, 11.994], [6.838, 7.933, 18.414], [5.035, 7.471, 14.484], [2.284, 5.691, 14.252], [8.375, 4.675, 14.943]]}, "run_times": ["melt and quench of 2 cells with the learned potential PET-MAD, 64 runs (166 atoms): 2,075 to 5,449 s each on 4 vCPUs (AMD EPYC, Intel Xeon).", "r²SCAN relaxation, 128 runs (166 atoms): 101 to 726 s each on 16 vCPUs (AMD EPYC, Intel Xeon).", "HSE06 single point, 4 runs (166 atoms): 355 to 490 s each on 16 vCPUs (AMD EPYC)."]}